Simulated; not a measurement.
{"film": "amorphous In–Ga–Zn oxide (In:Ga:Zn = 1:2:1)", "defect": "one added H", "method": "Plane-wave PAW DFT in VASP 6.6.1, with the potentials In_d, Ga_d_GW, Zn, O and H, at 450 eV, in a periodic amorphous cell of about 72 metal atoms, made self-consistent at the one k-point (¼, ¼, ¼). Each run begins with a rough one in PBEsol, which in a charged cell gives a BRMIX warning, as it starts from neutral atoms. Every run is a single point at a structure that r²SCAN relaxed in our DFT code, in a cell that a learned potential had quenched. A defect's structure is a minimum from a search about one site. It needn't be the lowest there, nor its charge the stable one. The cell has one defect for about 100 O, and a uniform background cancels any charge. Its O are matched to the perfect film's by the least movement, which also names any vacant site, and a distance from the defect is from the nearest of that site and its H. r²SCAN and LAK are meta-GGAs, and HSE06 is a screened hybrid. A quadrupole coupling, as NMR sees it, is C_Q = eQV_zz/h, where V_zz is the largest principal value in size of the electric field gradient at the nucleus, with the atoms at rest and no spin. η is that tensor's asymmetry, from 0 to 1, and near 1 the sign of C_Q means little. Q is 2.85783 for ²H, −25.58 for ¹⁷O, 772 for ¹¹⁵In, 107 for ⁷¹Ga and 122 for ⁶⁷Zn, in mb (Pyykkö, Mol. Phys. 116, 1328, 2018), the last good to 8%. The cores are frozen, so their polarisation is left out. The atoms described are any H, any hydroxyl's O, the nearest metal to any H on metal and, where electrons are trapped, the nearby metal or pair of metals whose spheres gain most s electrons in r²SCAN. Beside an H, those must also match the metals that hold the electrons in our DFT code. If that leaves no O or no metal, the most changed one is added, which is that within 4 Å whose 1s level the defect moves most, up or down. In, Ga and Zn count as bonded to O within 2.65, 2.35 and 2.5 Å, and to H within 2.45, 2.2 and 2.25, and H to O within 1.3.", "film's_making": "The film is modelled by 8 cubic, periodic and stoichiometric cells of 171 atoms, with no surface and no hydrogen of their own. A learned potential cooled each from a melt, at 10 K/ps from 1,900 to 700 K, at no pressure. r²SCAN relaxed the cells to zero pressure, though a cube keeps a shear stress of about 1 GPa, and aged them: it put a vacancy (neutral, and +2) or a proton at each O, or a hydride beside each metal atom, relaxed, undid that and relaxed again, and kept any form that was over 0.04 eV lower with no O–O or metal–metal bond. A wider search can still find lower ones. A sputtered or ALD film isn't made so, and its structure may differ.", "known_errors": "Against PySCF's r²SCAN with all electrons in 11 small molecules, the gradients at In, Ga and Zn were on average 10 to 12% too small with the usual potentials, and 2 to 4% with semicore ones, which free the next s and p shells. With either they were about 4% too small at O, and 3% too large at H. In four cells of amorphous InGaZnO₄, semicore potentials raised In's by 10%, Ga's by 9% and Zn's by 4%. No value here is corrected for that. In five defects' cells with the usual potentials, a cutoff of 600 eV or four k-points moved an element's in r²SCAN by under 1% on average. No larger cell was tried, and no second code has repeated a film.", "lab_check": "Against seven measured couplings of Zn, Ga and O in crystalline oxides and hydroxides, r²SCAN's median miss was 20%, which misses our bar of 15%, LAK's 20% and HSE06's 18%. r²SCAN's were 20 to 26% too small at three Ga, 43% at the one Zn, and up to 17% too large at three O. With semicore potentials, which we tried afterwards, its median miss was 18%. We found none at In or H, or in a film.", "series": "Quadrupole couplings: added H atoms in amorphous In–Ga–Zn oxide (In:Ga:Zn = 1:2:1)", "cell": {"name": "cell 7, site 159", "atoms_with_no_defect": "In18 Ga36 Zn18 O99", "side_Å": 12.81, "film's_density_g/cm³": 5.66}, "charge": "−1", "hydrogen_is": "a hydroxyl", "atoms_within_4_Å_of_the_defect_or_described_below,_by_their_numbers_in_this_cell,_xyz_in_Å": "H 171: 0.00 0.00 0.00; O 162: 0.99 0.16 -0.18; O 117: -1.39 -0.42 0.42; Ga 30: 1.44 0.75 1.51; Zn 67: 0.33 0.67 -2.24; Zn 57: -1.06 -2.04 -0.91; Ga 45: -0.72 -1.44 1.92; O 106: 0.18 -2.50 0.51; Zn 55: 1.84 -1.75 -0.40; O 78: -0.87 -0.79 -2.52; O 159: 0.76 -0.52 2.66; O 83: 0.40 2.29 1.66; Ga 36: -2.78 0.72 0.26; O 169: -0.79 2.44 -1.67; O 163: 1.58 -1.94 -2.27; O 141: 3.08 -1.57 1.05; In 11: 0.08 3.61 -0.10; O 124: 2.00 3.03 -0.81; O 122: -2.00 -0.58 3.09; O 100: -3.36 0.86 -1.53; O 103: -2.75 2.60 0.22; Ga 31: 2.30 1.94 -2.33; O 121: 3.17 1.28 1.80; Zn 63: -2.79 -0.67 -2.59", "about_this_form": ["Its H is bonded as at charge +1, and metals nearby trap the two further electrons. Except in Ga-rich films with no In, such forms nearly always lie over their site's form at +1 in HSE06, even with the Fermi level at the conduction edge.", "The film doesn't go back once this defect is undone, so its changes include a lasting rearrangement."], "nuclei": [{"nucleus": "²H of atom 171", "is": "a hydroxyl's H", "neighbours_(and_how_many_O_each_metal_has)": "nearest O at 1.017 and 1.51 Å; its O has Ga at 1.85 Å (4 O), Zn at 2.10 Å (4 O), Zn at 2.23 Å (3 O)", "C_Q_MHz": {"r²SCAN": 0.151, "LAK": 0.146, "HSE06": 0.151}, "η": {"r²SCAN": 0.12, "LAK": 0.13, "HSE06": 0.12}}, {"nucleus": "¹⁷O of atom 162", "is": "a hydroxyl's O", "neighbours_(and_how_many_O_each_metal_has)": "Ga at 1.85 Å (4 O), Zn at 2.10 Å (4 O), Zn at 2.23 Å (3 O); H at 1.017 Å", "from_the_defect_Å": 1.02, "in_the_perfect_film": "Ga at 1.93 Å (4 O), Ga at 1.95 Å (4 O), Zn at 2.02 Å (4 O), Zn at 2.15 Å (4 O)", "moved_from_there_Å": 0.87, "in_the_perfect_film_in_r²SCAN": {"C_Q_MHz": -4.2, "η": 0.21}, "C_Q_MHz": {"r²SCAN": 4.56, "LAK": 4.63, "HSE06": 4.64}, "η": {"r²SCAN": 0.77, "LAK": 0.86, "HSE06": 0.76}}, {"nucleus": "⁷¹Ga of atom 31", "is": "a metal with a share of the trapped electrons", "neighbours": "O at 1.88, 1.89 and 1.92 Å; nearest metal Zn at 2.35 Å", "from_the_defect_Å": 3.81, "in_the_perfect_film": "O at 1.80, 1.82, 1.88 and 1.95 Å; nearest metal Zn at 3.03 Å", "moved_from_there_Å": 0.47, "s_electrons_gained_in_r²SCAN": 0.13, "in_the_perfect_film_in_r²SCAN": {"C_Q_MHz": -20.5, "η": 0.69}, "C_Q_MHz": {"r²SCAN": -20.6, "LAK": -21.9, "HSE06": -22.3}, "η": {"r²SCAN": 0.48, "LAK": 0.46, "HSE06": 0.46}}, {"nucleus": "⁶⁷Zn of atom 67", "is": "a metal with a share of the trapped electrons", "neighbours": "O at 1.91, 2.16 and 2.23 Å; nearest metal Ga at 2.35 Å", "from_the_defect_Å": 2.37, "in_the_perfect_film": "O at 1.92, 1.93, 2.02 and 2.09 Å; nearest metal Zn at 2.85 Å", "moved_from_there_Å": 1.1, "s_electrons_gained_in_r²SCAN": 0.1, "in_the_perfect_film_in_r²SCAN": {"C_Q_MHz": -22.5, "η": 0.69}, "C_Q_MHz": {"r²SCAN": -35.2, "LAK": -36.0, "HSE06": -37.2}, "η": {"r²SCAN": 0.36, "LAK": 0.37, "HSE06": 0.36}}], "other_atoms_within_4_Å": {"columns": "the atom (and its neighbours), its distance from the defect in Å, C_Q in MHz in the perfect film in r²SCAN, the same here in r²SCAN, LAK and HSE06, and η here in r²SCAN", "rows": ["O 117 (Ga2Zn, was Ga2Zn2) 1.51 3.62 -4.49 -4.28 -4.67 0.32", "Ga 30 (4 O) 2.22 -11.0 9.5 9.6 9.6 0.88", "Zn 57 (5 O) 2.47 -22.1 22.2 22.6 22.2 0.58", "Ga 45 (5 O) 2.51 14.8 9.0 9.3 9.2 0.69", "O 106 (Ga2Zn2) 2.56 1.05 1.90 1.79 1.99 0.59", "Zn 55 (4 O) 2.57 -36.7 -27.8 -28.2 -29.2 0.60", "O 78 (InZn3) 2.78 -2.51 -1.90 -1.82 -1.92 0.70", "O 159 (Ga2Zn) 2.82 5.06 5.44 5.19 5.58 0.54", "O 83 (InGa2) 2.86 5.75 5.67 5.27 5.90 0.32", "Ga 36 (4 O) 2.88 18.3 20.6 20.5 21.3 0.53", "O 169 (InGaZn) 3.05 5.20 5.54 5.23 5.71 0.28", "O 163 (InGaZn) 3.37 5.37 5.41 5.12 5.62 0.34", "O 141 (InGaZn) 3.61 5.81 5.48 5.16 5.65 0.18", "In 11 (6 O) 3.61 -124 88 87 93 0.70", "O 124 (In2Ga) 3.72 5.23 5.08 4.60 5.33 0.28", "O 122 (Ga3) 3.73 5.75 5.59 5.22 5.77 0.37", "O 100 (InGa2Zn) 3.79 3.26 2.96 2.82 3.10 0.53", "O 103 (Ga3) 3.80 5.96 6.02 5.79 6.16 0.13", "O 121 (InGa2) 3.87 3.84 5.16 4.71 5.42 0.68", "Zn 63 (4 O) 3.87 -15.2 16.4 16.7 16.7 0.69"]}, "run_times": ["r²SCAN ground state, with core levels and field gradients, in VASP, 2 runs (171 to 172 atoms): 662 to 722 s each on 16 vCPUs (AMD EPYC).", "LAK ground state, with core levels and field gradients, in VASP (172 atoms): 952 s on 16 vCPUs (AMD EPYC).", "HSE06 ground state, with core levels and field gradients, in VASP (172 atoms): 2,677 s on 16 vCPUs (Intel Xeon)."]}